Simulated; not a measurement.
{"material": "amorphous Zn₄₉Ge₂₂Hf₁₇Sn₁₂ oxide", "family": "amorphous oxide semiconductors", "design": {"base": "Zn", "second": "Sn", "second_percent": 12, "third": "Ge", "third_percent": 22, "fourth": "Hf", "fourth_percent": 17}, "nominal_atomic_percent": {"Ge": 8.76, "Hf": 6.77, "O": 60.16, "Sn": 4.78, "Zn": 19.52}, "method": "One cell of this glass, which learned potentials quenched from the melt and DFT then relaxed. One cell's values scatter about the glass's. Springs kept the hot anions from pairing. So fast a quench leaves more disorder than a real glass has, and the composition may really crystallise or unmix. VASP then calculated the cells in r²SCAN+rVV10 at one k-point, without spin. A cell counts as relaxed if no force is over 0.15 eV/Å. A learned potential proposes how the ions follow a strain or a field, and directions in which it slides are pinned. That can leave one cell's modulus a fifth too high. The moduli are Voigt's averages, an upper bound. Neighbours are counted within 1.32 times the cation's usual distance to its three nearest anions, and their means are over the cations. The mean bond length averages each kind of bond's median. The formation energy is from the elements' crystals and molecules, whose runs had their own cutoff and k-meshes, with no correction. The electrons' responses are plain r²SCAN's. The spectrum is of independent electrons on a finer mesh, with the empty bands raised by HSE06's shift. Tauc's line is fitted where α is 30,000 to 200,000 per cm, and no gap is given where it ends well below the cells' lowest transitions. The index is at 633 nm, from ε∞ in a finite field, with that spectrum's dispersion.", "check_against_measurements": {"summary": "Against measurements on dense films and bulk glasses of oxides and oxynitrides, this method's mean error, and its root-mean-square error in a change, were: density 1% low and 5% (45 cases); Young's modulus 18% low and 21% (29 cases); index 1% high and 3% (34 cases); dielectric constant κ 3% low and 37% (76 cases); Tauc gap 13% low and 23% (31 cases, and 1 with no value). Over amorphous materials of all sorts, they were 1% high and 2% for 50 bond lengths, and 1% high and 13% for 53 coordination numbers. No formation energy or thermal conductivity was compared.", "properties": {"density": {"bar": "met", "least_change_taken_as_resolved": "12%"}, "Young's modulus": {"bar": "missed, with an error in a change of 21% (23% among films), against a bar of 11% and 64% for predicting no change", "least_change_taken_as_resolved": "26%"}, "refractive index": {"bar": "missed, with an error in a change of 4.1% among films, against a bar of 3.5% and 19% for predicting no change", "least_change_taken_as_resolved": "7%"}, "dielectric constant κ": {"bar": "missed, with an error in a change of 37% (45% among films), against a bar of 15% and 90% for predicting no change", "least_change_taken_as_resolved": "57%"}, "mean bond length": {"bar": "missed, with an error in a change of 2.7% among films, against a bar of 2% and 22% for predicting no change", "least_change_taken_as_resolved": "4%"}, "mean coordination number": {"bar": "missed, with an error in a change of 13% (15% among films), against a bar of 10% and 69% for predicting no change", "least_change_taken_as_resolved": "17%"}}}, "atoms_in_the_cell": {"Ge": 9, "Hf": 7, "O": 62, "Sn": 5, "Zn": 20}, "density_g_per_cm3": 6.28, "youngs_modulus_gpa": 112.129, "mean_coordination": 5.0, "mean_bond_length_angstrom": 1.996, "formation_energy_ev_per_atom": -2.086, "static_dielectric_constant": 13.68, "refractive_index": 1.969, "bulk_modulus_gpa": 103.227, "shear_modulus_gpa": 42.507, "electronic_dielectric_constant": 3.75, "hse06_gap_between_levels_at_gamma_ev": 3.17, "failures": [], "structure_from_the_learned_potential": {"cubic_cell_side_angstrom": 10.845, "positions_angstrom": {"Ge": [[3.523, 5.436, 7.123], [0.375, 6.778, 4.246], [9.267, 4.817, 4.417], [5.053, 7.811, 5.808], [5.963, 6.445, 3.081], [3.754, 4.668, 10.202], [10.241, 9.434, 6.05], [1.91, 2.655, 2.896], [9.212, 1.091, 10.118]], "Hf": [[9.45, 5.927, 1.149], [9.051, 8.312, 9.145], [8.876, 2.037, 6.832], [7.465, 10.475, 5.089], [7.488, 0.582, 1.807], [6.564, 2.969, 4.402], [3.521, 2.538, 5.301]], "O": [[8.735, 0.945, 3.533], [4.385, 6.592, 2.403], [8.113, 4.756, 0.167], [2.005, 8.82, 0.128], [7.439, 1.184, 10.645], [9.215, 4.49, 2.697], [2.929, 3.911, 3.631], [9.517, 1.065, 1.07], [0.294, 7.937, 8.961], [8.504, 0.881, 8.443], [5.259, 3.43, 5.981], [1.925, 0.605, 10.018], [2.224, 6.363, 7.789], [0.677, 10.149, 4.872], [0.763, 9.962, 7.296], [10.044, 10.234, 9.97], [9.34, 7.69, 0.273], [2.833, 1.416, 2.026], [6.345, 10.661, 3.459], [10.014, 2.704, 9.774], [7.059, 1.465, 5.82], [1.94, 7.18, 3.661], [2.964, 1.29, 7.064], [10.197, 7.021, 2.831], [3.414, 9.551, 2.446], [7.223, 2.585, 2.399], [6.319, 4.78, 3.427], [5.322, 7.345, 7.51], [7.804, 3.502, 7.994], [4.872, 2.223, 3.716], [4.173, 6.107, 5.592], [4.518, 4.89, 8.525], [10.819, 2.311, 6.787], [7.343, 6.873, 2.03], [8.125, 9.49, 1.756], [3.767, 0.425, 4.917], [0.223, 7.663, 5.782], [5.221, 10.526, 8.339], [7.194, 8.997, 9.562], [10.743, 5.237, 10.588], [8.549, 3.43, 5.156], [10.271, 5.023, 7.596], [0.562, 9.966, 2.212], [2.647, 4.009, 6.526], [9.291, 0.173, 6.079], [8.451, 6.448, 8.73], [6.155, 7.563, 4.426], [0.584, 3.091, 1.87], [5.424, 0.598, 1.223], [2.915, 6.094, 10.714], [5.123, 8.104, 0.039], [5.082, 2.174, 9.069], [1.571, 2.013, 4.507], [3.133, 9.153, 8.272], [0.197, 5.045, 4.736], [8.996, 9.184, 4.566], [4.988, 4.017, 0.437], [3.44, 8.662, 5.681], [2.515, 3.435, 9.92], [8.626, 6.309, 4.996], [9.074, 8.592, 7.138], [5.87, 9.528, 6.009]], "Sn": [[5.225, 8.65, 9.012], [9.086, 4.553, 9.172], [1.315, 9.685, 9.29], [4.009, 10.389, 6.711], [4.425, 0.346, 2.96]], "Zn": [[6.956, 8.403, 0.652], [6.725, 4.132, 1.375], [2.058, 10.614, 1.073], [1.918, 8.061, 6.918], [6.604, 0.812, 8.913], [1.943, 9.211, 3.644], [1.308, 6.487, 9.678], [3.246, 5.765, 3.742], [3.111, 1.751, 8.993], [9.485, 2.547, 2.351], [5.871, 3.499, 7.864], [10.033, 9.418, 1.033], [0.768, 3.326, 10.763], [3.464, 7.849, 1.027], [1.077, 0.854, 6.164], [9.283, 6.57, 6.837], [10.299, 10.8, 3.49], [8.435, 7.92, 3.33], [0.734, 4.071, 6.643], [5.178, 2.084, 0.145]]}}, "structure_relaxed_by_dft": {"cubic_cell_side_angstrom": 10.824, "positions_angstrom": {"Ge": [[3.54, 5.427, 7.118], [0.387, 6.76, 4.228], [9.241, 4.819, 4.41], [5.039, 7.792, 5.79], [5.974, 6.42, 3.079], [3.746, 4.665, 10.195], [10.231, 9.416, 6.029], [1.905, 2.644, 2.887], [9.197, 1.098, 10.098]], "Hf": [[9.418, 5.92, 1.142], [9.021, 8.319, 9.115], [8.869, 2.045, 6.822], [7.463, 10.437, 5.104], [7.477, 0.575, 1.807], [6.57, 2.925, 4.379], [3.525, 2.531, 5.29]], "O": [[8.704, 0.961, 3.543], [4.397, 6.557, 2.381], [8.093, 4.744, 0.156], [1.962, 8.786, 0.137], [7.422, 1.189, 10.629], [9.187, 4.496, 2.684], [2.927, 3.896, 3.634], [9.498, 1.063, 1.083], [0.272, 7.919, 8.917], [8.488, 0.868, 8.42], [5.262, 3.424, 5.957], [1.923, 0.6, 9.999], [2.218, 6.338, 7.778], [0.698, 10.126, 4.863], [0.766, 9.941, 7.283], [10.026, 10.212, 9.946], [9.308, 7.683, 0.259], [2.832, 1.403, 2.016], [6.347, 10.661, 3.471], [9.99, 2.713, 9.758], [7.046, 1.448, 5.827], [1.962, 7.162, 3.658], [2.955, 1.292, 7.039], [10.192, 7.011, 2.804], [3.421, 9.515, 2.436], [7.211, 2.58, 2.374], [6.326, 4.762, 3.46], [5.299, 7.32, 7.501], [7.793, 3.494, 7.976], [4.859, 2.211, 3.699], [4.184, 6.095, 5.576], [4.533, 4.89, 8.529], [10.812, 2.317, 6.815], [7.347, 6.831, 2.008], [8.115, 9.457, 1.765], [3.77, 0.423, 4.908], [0.212, 7.644, 5.765], [5.188, 10.509, 8.329], [7.166, 9.014, 9.539], [10.714, 5.236, 10.56], [8.537, 3.418, 5.15], [10.23, 5.037, 7.566], [0.569, 9.951, 2.22], [2.66, 3.994, 6.526], [9.293, 0.19, 6.059], [8.402, 6.452, 8.715], [6.142, 7.578, 4.396], [0.579, 3.106, 1.866], [5.424, 0.566, 1.214], [2.892, 6.086, 10.715], [5.109, 8.058, 0.04], [5.07, 2.169, 9.049], [1.559, 1.998, 4.497], [3.12, 9.118, 8.268], [0.2, 5.027, 4.724], [8.999, 9.175, 4.545], [4.967, 3.995, 0.456], [3.411, 8.638, 5.669], [2.503, 3.434, 9.89], [8.586, 6.315, 4.975], [9.021, 8.6, 7.106], [5.847, 9.505, 6.008]], "Sn": [[5.195, 8.63, 9.001], [9.061, 4.561, 9.146], [1.302, 9.663, 9.274], [3.981, 10.36, 6.702], [4.424, 0.334, 2.952]], "Zn": [[6.944, 8.377, 0.64], [6.701, 4.135, 1.362], [2.057, 10.599, 1.072], [1.885, 8.032, 6.911], [6.594, 0.79, 8.895], [1.958, 9.192, 3.65], [1.285, 6.468, 9.658], [3.267, 5.738, 3.732], [3.098, 1.756, 8.966], [9.466, 2.556, 2.35], [5.865, 3.487, 7.843], [10.041, 9.384, 1.033], [0.767, 3.326, 10.738], [3.443, 7.824, 1.039], [1.069, 0.862, 6.153], [9.213, 6.573, 6.817], [10.287, 10.799, 3.494], [8.436, 7.942, 3.275], [0.749, 4.08, 6.667], [5.183, 2.064, 0.137]]}}, "run_times": ["melt and quench on the learned potential PET-MAD-S 1.6 (with VASP's single points, to correct its pressure), 6 runs (100 to 103 atoms): 2,064 to 4,238 s each on 16 vCPUs (AMD EPYC).", "r²SCAN+rVV10 relaxation in VASP, 6 runs (100 to 103 atoms): 745 to 7,053 s each on 16 vCPUs (AMD EPYC, Intel Xeon).", "r²SCAN response to a field in VASP, 4 runs (103 atoms): 2,554 to 3,652 s each on 16 vCPUs (AMD EPYC).", "r²SCAN+rVV10 force constants in VASP, 4 runs (103 atoms): 1,612 to 2,168 s each on 16 vCPUs (AMD EPYC).", "r²SCAN+rVV10 elastic constants in VASP, 6 runs (100 to 103 atoms): 3,389 to 15,531 s each on 16 vCPUs (AMD EPYC, Intel Xeon).", "HSE06 levels in VASP, 4 runs (103 atoms): 240 to 410 s each on 16 vCPUs (AMD EPYC, Intel Xeon).", "r²SCAN optical spectrum in VASP, 4 runs (103 atoms): 1,191 to 2,224 s each on 16 vCPUs (AMD EPYC, Intel Xeon)."]}